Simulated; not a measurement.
{"formula": "Pd2Si", "space_group": "P-62m", "property": "shifts of the vibrations at Γ with pressure", "method": {"name": "harmonic modes at Γ, from force constants by perturbation theory in r²SCAN, in cells with 2% less and more volume, with the shape and atoms relaxed", "program": "The DFT code, with our own scripts for the modes and their slopes", "known_error": "In our only test on a metal, Sb, the slope was nearly twice the measured one, while in 14 insulators without moments, half of 62 measured slopes, all under 10 cm⁻¹ per GPa, were met within 0.4."}, "notes": ["A Grüneisen parameter is −d ln ν/d ln V, and a slope is that times the frequency over the bulk modulus, both at zero pressure and 0 K.", "Under 50 cm⁻¹ neither a Grüneisen parameter nor a slope counts as a value, since a small error in the forces can change them much.", "In our tests, two codes' Grüneisen parameters differed by up to 0.15 for lines above 170 cm⁻¹, and mostly by up to 0.4 for those from 90 to 150, and none under 90 was compared. For a line near 90 cm⁻¹ that pressure softens fast, they were −5.9 and −4.4.", "The k-points can move a metal's low modes far: in our tests a denser mesh raised one by half in one metal, and made a large imaginary one real in another."], "caution": "Some of these results are doubtful; see the notes after them.", "structure": {"cell": {"a": 6.464, "c": 3.509}, "sites": [["Pd", "3f", 0.3937, 0, 0], ["Pd", "3g", 0.7354, 0, 0.5], ["Si", "1a", 0, 0, 0], ["Si", "2d", "1/3", "2/3", 0.5]], "relaxed_in": "r²SCAN", "starting_structure": "a measured one from the Crystallography Open Database"}, "values": {"highest_mode_slope_cm-1_per_GPa": 4.5, "highest_mode_gruneisen_parameter": 2.37, "least_gruneisen_parameter_of_modes_from_50_cm-1": 1.7, "modes": [{"frequency_cm-1": 84, "symmetry": "E′", "allowed_in": "Raman and infrared", "gruneisen_parameter": 4.6, "slope_cm-1_per_GPa": 2.0, "kinetic_energy_and_motion": "Pd 98%"}, {"frequency_cm-1": 123, "symmetry": "A1′", "allowed_in": "Raman", "gruneisen_parameter": 2.2, "slope_cm-1_per_GPa": 1.4, "kinetic_energy_and_motion": "Pd 100%"}, {"frequency_cm-1": 151, "symmetry": "E′", "allowed_in": "Raman and infrared", "gruneisen_parameter": 1.7, "slope_cm-1_per_GPa": 1.4, "kinetic_energy_and_motion": "Pd 91%"}, {"frequency_cm-1": 153, "symmetry": "E″", "allowed_in": "Raman", "gruneisen_parameter": 2.2, "slope_cm-1_per_GPa": 1.8, "kinetic_energy_and_motion": "Pd 100%"}, {"frequency_cm-1": 192, "symmetry": "E′", "allowed_in": "Raman and infrared", "gruneisen_parameter": 2.28, "slope_cm-1_per_GPa": 2.3, "kinetic_energy_and_motion": "Pd 96%"}, {"frequency_cm-1": 210, "symmetry": "A1′", "allowed_in": "Raman", "gruneisen_parameter": 2.27, "slope_cm-1_per_GPa": 2.5, "kinetic_energy_and_motion": "Pd 100%"}, {"frequency_cm-1": 306, "symmetry": "E′", "allowed_in": "Raman and infrared", "gruneisen_parameter": 2.08, "slope_cm-1_per_GPa": 3.4, "kinetic_energy_and_motion": "Si 84%, Pd 16%; stretches Pd–Si"}, {"frequency_cm-1": 336, "symmetry": "E′", "allowed_in": "Raman and infrared", "gruneisen_parameter": 1.82, "slope_cm-1_per_GPa": 3.2, "kinetic_energy_and_motion": "Si 96%; stretches Pd–Si"}, {"frequency_cm-1": 348, "symmetry": "E′", "allowed_in": "Raman and infrared", "gruneisen_parameter": 1.78, "slope_cm-1_per_GPa": 3.3, "kinetic_energy_and_motion": "Si 93%; stretches Pd–Si"}, {"frequency_cm-1": 355, "symmetry": "A2″", "allowed_in": "infrared", "gruneisen_parameter": 2.37, "slope_cm-1_per_GPa": 4.5, "kinetic_energy_and_motion": "Si 91%; stretches Pd–Si"}], "other_modes_as_cm-1_and_gruneisen_parameter": [[120, 5.6], [131, 2.8], [145, 4.5], [183, 2.13], [185, 2.02]], "bulk_modulus_GPa": 189, "percent_change_of_axes_for_1_percent_of_volume": {"a": 0.22, "c": 0.56}}, "ground_state": {"method": "r²SCAN", "program": "dft", "energy_above_hull_meV_per_atom": 0, "magnetic_order": "none"}, "notes_on_the_results": {"notes": ["If it's really a metal, free electrons largely hide the infrared lines.", "A separate calculation of its harmonic spectrum, by frozen waves, found no imaginary mode at its own wavevectors."]}, "run_times": {"this_property": ["r²SCAN relaxation in a fixed cell, 7 runs (9 atoms, 896 k-points): from 12 s (2 steps) to 54 s (3 steps) on 16 vCPUs (AMD EPYC), summing to 2.8 min.", "r²SCAN DFPT Γ-point phonons with their ground state, 3 runs (9 atoms, 896 k-points): 7.4 to 18 min each on 16 vCPUs, summing to 34 min.", "Together these used 9.7 vCPU-hours."]}}